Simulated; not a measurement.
{"series": "The residual resistivity of NiAl (CsCl type) with Mo on sites of Ni", "what_changes": "their number", "about": "These values are gathered from the members' own records, and the series may have further members that aren't given here. A pair of members is compared in the methods that have both. The methods disagree on it if two put it in opposite orders, each by more than any stated margin, and it's otherwise too close to tell if one is within that margin. Signs are counted likewise. A percentage is null where the mean size is within the margin. Agreement between methods doesn't show that they're right.", "quantities": [{"quantity": "the residual resistivity, in µΩ·cm", "methods_and_checks": ["The Kubo–Greenwood formula on plane-wave DFT in VASP, with our own extrapolation from an added scattering rate η to none, in three random supercells of about 200 sites, with their atoms at rest after relaxations by a learned potential and then PBEsol. The cells' scatter leaves a value unsure by several per cent or more, in all the methods alike, so close members' order is unsure. We didn't calculate whether a crystal would hold so much disorder. We compared about 680 of our results with about 3 defects for each 100 sites, in PBEsol, with the dilute limit by another method and program, which they needn't match exactly. In hosts with ample carriers, about 530 defects with no spin gave a median of 0.99 times that limit, with four fifths between 0.78 and 1.22 times, and all between 0.3 and 2.5. Another 70 weak scatterers, whose limit is under 5 µΩ·cm, gave 0.8 to 2.3 times, and 34 that were run with spin 0.2 to 1.9. In semimetals and other hosts with few carriers, 46 gave 0.1 to 3.3 times. That leaves out the cases that we call unresolved and ten whose guests lay in another place, and no larger amount was compared. The functionals share these errors, so their spread is no bound on them. This method narrowly passed its lab check on crystals. r²SCAN (or PBEsol, for three with moments) was off by a factor of 1.32 on average, where our limit for passing is 1.35, against the measured residual resistivities of 21 crystals with 2 to 26% of vacancies or solutes. It gave 0.6 to 1.3 times the measured value, but 3.5 times for one nitride whose perfect crystal is unstable. It put in the right order all ten pairs that differ only in amount, and whose measured values differ by over 20%. None had interstitials or exchanged atoms, and none was of NiAl, TiN, Ru, Mo, Rh or Ir."], "members": [{"member": "2.8 for each 100 of all its sites, which is 6% of its Ni sites", "r²SCAN": 34.2, "PBEsol": 35.4, "LDA": 35.7}, {"member": "6.1 for each 100 of all its sites, which is 12% of its Ni sites", "r²SCAN": 66.2, "PBEsol": 67.2, "LDA": 67.3}, {"member": "11.8 for each 100 of all its sites, which is 24% of its Ni sites", "r²SCAN": 122.0, "PBEsol": 121.0, "LDA": 120.0}], "agreement": {"margin": 2.0, "all methods": {"on_each_member's_sign": {"agree": 3, "disagree": 0}, "on_each_pair's_order": {"agree": 3, "disagree": 0}}, "PBEsol against r²SCAN": {"on_each_member's_sign": {"agree": 3, "disagree": 0}, "on_each_pair's_order": {"agree": 3, "disagree": 0}, "mean_difference": 0.4, "mean_absolute_difference_as_percent_of_the_mean_size": 1.4, "mean_absolute_difference_in_changes_between_members_as_percent_of_their_mean_size": 2.5}, "LDA against r²SCAN": {"on_each_member's_sign": {"agree": 3, "disagree": 0}, "on_each_pair's_order": {"agree": 3, "disagree": 0}, "mean_difference": 0.2, "mean_absolute_difference_as_percent_of_the_mean_size": 2.1, "mean_absolute_difference_in_changes_between_members_as_percent_of_their_mean_size": 4.0}}}]}